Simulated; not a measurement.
{"formula": "RbCuZrSe3", "space_group": "Cmcm", "property": "relaxed structure and ground state", "method": {"name": "r²SCAN0", "program": "dft", "in_general": "The crystal is relaxed with density functional theory in a plane-wave PAW code, using r²SCAN0, a hybrid of r²SCAN with a quarter of exact exchange, with spin. DFT starts from a learned potential's guess (PET-MAD or PET-OMat) where that lies near the starting structure, and from the starting structure too where the guess goes far. A few collinear magnetic orders are tried wherever a moment survives, and the relaxation keeps the starting symmetry unless such an order lowers it. All this is at 0 K, for perfectly ordered crystals, without zero-point energy, spin–orbit coupling, a Hubbard U or long-range dispersion forces. Here r²SCAN relaxes each crystal first and searches its magnetic orders. r²SCAN0 then relaxes it again on a coarser k-mesh, and its energy is corrected to the usual mesh by the change that r²SCAN shows between the two. In HSE06, where we tested it, that leaves an error of about 2 meV per atom in an insulator, and up to 20 in a metal. Where both functionals give a crystal no moments and a gap of over 0.15 eV, and r²SCAN shows that the coarser mesh displaces its structure, that is corrected in the same way.", "caveats": ["r²SCAN0 is meant for wide gaps. In our tests, those that it put under 5 eV were 0.8 eV too wide on average."]}, "values": {"volume_Å3_per_atom": 25.44, "density_g_per_cm3": 5.19, "formation_energy_eV_per_atom": -1.443, "band_gap_eV": 1.9, "least_direct_gap_eV": 1.9, "magnetic_order": "none"}, "structure": {"cell": {"a": 3.91, "b": 15.282, "c": 10.217}, "sites": [["Rb", "4c", 0, 0.254, 0.25], ["Cu", "4c", 0, 0.534, 0.25], ["Zr", "4a", 0, 0, 0], ["Se", "4c", 0, 0.9382, 0.25], ["Se", "8f", 0, 0.382, 0.5505]], "relaxed_in": "r²SCAN0", "starting_structure": "a calculated one from the Alexandria database", "before_relaxation": {"space_group": "Cmcm", "cell": {"a": 3.933, "b": 15.591, "c": 10.269}, "sites": [["Rb", "4c", 0, 0.2526, 0.25], ["Cu", "4c", 0, 0.5312, 0.25], ["Zr", "4a", 0, 0, 0], ["Se", "4c", 0, 0.9361, 0.25], ["Se", "8f", 0, 0.3829, 0.5531]]}}, "notes_on_the_results": {"notes": ["Relaxed RbCuZrSe₃: space group Cmcm, 12 atoms in the primitive cell, 25.44 Å³ per atom, 5.19 g/cm³", "Neighbours: Rb has 8 Se (2 at 3.43, 4 at 3.51 and 2 at 3.64 Å). Cu has 4 Se (2 at 2.41 and 2 at 2.44 Å) and 4 Zr at 3.26 Å [CuSe₄ tetrahedron, angles 106 to 116°]. Zr has 6 Se (4 at 2.71 and 2 at 2.72 Å) and 4 Cu at 3.26 Å [ZrSe₆ octahedron]. Se1 has 2 Cu at 2.44 Å (106° apart), 2 Zr at 2.72 Å and 2 Rb at 3.43 Å. Se2 has 1 Cu at 2.41 Å, 2 Zr at 2.71 Å and 3 Rb (2 at 3.51 and 1 at 3.64 Å). The shortest Rb–Cu distance is 3.89 Å, Rb–Rb 3.91 Å, Cu–Cu 3.91 Å and Zr–Zr 3.91 Å.", "Formation energy: −1.443 eV per atom, from bcc Rb (space group Im-3m), fcc Cu (space group Fm-3m), ω-Zr (space group P6/mmm; r²SCAN0 puts this form 18 meV per atom lower than hcp Zr) and trigonal Se (space group P3_121).", "Magnetism: no moments. No lower state with moments came from a search in r²SCAN, or from a start with high spins in r²SCAN0.", "r²SCAN had relaxed the crystal to 25.56 Å³ per atom.", "Band gap (r²SCAN0): 1.90 eV, direct, at Γ. On this structure r²SCAN's gap is 0.54 eV, and direct. r²SCAN0 is meant for wide gaps. In our tests, those that it put under 5 eV were 0.8 eV too wide on average."]}, "run_times": {"this_calculation": ["The learned potential PET-MAD, first guess at the structure, which DFT may not use (12 atoms): 10 s on 4 vCPUs (Intel Xeon).", "r²SCAN single point, 5 runs (12 atoms): from 11 s (48 k-points) to 23 s (160 k-points) on 4 vCPUs, summing to 86 s.", "r²SCAN relaxation (12 atoms, 81 k-points, 4 steps): 8 s on 16 vCPUs (AMD EPYC).", "r²SCAN0 single point, 3 runs (12 atoms): from 26 s (81 k-points) to 3.9 min (48 k-points, spin-polarised) on 16 vCPUs, summing to 4.8 min.", "r²SCAN0 single point, 2 runs (12 atoms, 48 k-points): 99 s and 4.8 min (spin-polarised) on 16 vCPUs (AMD EPYC).", "PBEsol+U single point (12 atoms, 10 k-points, spin-polarised): 10 s on 4 vCPUs (Intel Xeon).", "r²SCAN0 relaxation (12 atoms, 48 k-points, 4 steps): 74 s on 16 vCPUs (AMD EPYC).", "r²SCAN single point with band energies (12 atoms, 80 k-points, bands at 99 k-points): 10 s on 16 vCPUs (AMD EPYC).", "r²SCAN single point with band energies (12 atoms, 80 k-points, bands at 8 k-points): 20 s on 4 vCPUs (Intel Xeon).", "r²SCAN0 single point with band energies (12 atoms, 81 k-points, bands at 3 k-points): 1.7 min on 16 vCPUs (Intel Xeon).", "Together these used 4.0 vCPU-hours."]}}